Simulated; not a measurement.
{"formula": "Ag3Br3Cl2", "space_group": "Cm", "property": "relaxed structure and formation energy", "method": {"name": "r²SCAN+rVV10", "program": "dft", "known_error": "On compounds with a large volume per atom in our tests, it missed measured formation enthalpies by 0.06 eV per atom and volumes by 1.7% on average. Its competing phases and elements may have used any of our builds. Put on one zero, their energies agreed within 0.13 meV per atom in nine of ten, but about one magnetic run in fifty ended in another state."}, "notes": ["The hull is built from a list of measured and predicted phases of these elements, in the same method. Most of those were relaxed by a learned potential and then loosely by DFT, which in a few left the potential's cell as it was.", "In our tests the cohesive energies of 22 transition metals missed by 0.4 eV per atom on average, and a compound carries its elements' errors in proportion.", "A label such as Ag1 counts that element's sites, in the structure's order.", "The formation energy is relative to fcc Ag, solid Br₂ and Cl₂ molecules."], "caution": "Some of these results are doubtful; see the notes after them.", "values": {"formation_energy_eV_per_atom": -0.427, "energy_above_hull_meV_per_atom": 38, "cohesive_energy_eV_per_atom": 2.5, "band_gap_eV": 0.0, "states_at_fermi_level_per_eV_per_atom": 0.17, "unenhanced_sommerfeld_coefficient_mJ_per_K2_per_mol_of_atoms": 0.41, "density_g_per_cm3": 4.95, "volume_Å3_per_atom": 26.62, "magnetic_order": "none", "dimensions_of_bonding": 3, "is_polar": true, "nearest_neighbours_Å": {"Ag–Cl": 2.49, "Ag–Br": 2.59}, "neighbours": {"Ag1, Ag2 and Ag5": "3 Cl (1 at 2.49 to 2.50 and 2 at 3.00 Å) and 3 Br at 2.59 to 2.65 Å [AgCl₃Br₃ octahedron, uneven bonds, angles 76 to 104°]", "Ag3": "2 Cl at 2.55 and 2.60 Å and 4 Br (1 at 2.66, 1 at 2.71 and 2 at 3.00 Å) [AgCl₂Br₄ octahedron, uneven bonds, angles 74 to 116°]", "Ag4": "2 Cl at 2.56 and 2.60 Å and 4 Br (2 at 2.66 and 2 at 3.00 Å)", "Ag6": "2 Cl at 2.54 and 2.60 Å and 4 Br (1 at 2.63, 1 at 2.65 and 2 at 3.00 Å) [AgCl₂Br₄ octahedron, uneven bonds, angles 76 to 100°]", "Br1 and Br3": "4 Ag (2 at 2.60 to 2.65 and 2 at 3.00 Å, the nearest two 132 to 136° apart)", "Br2": "4 Ag (1 at 2.61, 1 at 2.71 and 2 at 3.00 Å)", "Br4 and Br5": "3 Ag at 2.59 to 2.66 Å and 1 Br at 3.07 Å", "Br6": "3 Ag (2 at 2.61 and 1 at 2.66 Å)", "Cl1, Cl2 and Cl3": "4 Ag (2 at 2.49 to 2.60 and 2 at 3.00 Å, the nearest two 97° apart)", "Cl4": "3 Ag (1 at 2.49, 1 at 2.55 and 1 at 2.60 Å)"}, "shortest_distances_of_other_pairs_Å": {"Ag–Ag": 3.75}, "lowest_mixture_of_other_formulas": [{"formula": "Ag3Br2Cl2", "space_group": "P-1", "share_of_atoms": 0.875, "formation_energy_eV_per_atom": -0.531, "structure_is_from": "OQMD"}, {"formula": "Br2", "share_of_atoms": 0.125}], "energy_above_that_mixture_meV_per_atom": 38}, "structure": {"cell": {"a": 11.588, "b": 5.986, "c": 12.281, "beta": 90.65}, "sites": [["Ag", "2a", 0, 0, 0], ["Ag", "2a", 0.0034, 0, 0.3955], ["Ag", "2a", 0.0613, 0, 0.6962], ["Ag", "2a", 0.6006, 0, 0.198], ["Ag", "2a", 0.6634, 0, 0.8922], ["Ag", "2a", 0.6733, 0, 0.5017], ["Br", "2a", 0.0865, 0, 0.1981], ["Br", "2a", 0.1915, 0, 0.514], ["Br", "2a", 0.5768, 0, 0.6959], ["Br", "2a", 0.7847, 0, 0.0704], ["Br", "2a", 0.7912, 0, 0.3201], ["Br", "2a", 0.8753, 0, 0.8215], ["Cl", "2a", 0.1725, 0, 0.8809], ["Cl", "2a", 0.4903, 0, 0.0123], ["Cl", "2a", 0.4944, 0, 0.3799], ["Cl", "2a", 0.8884, 0, 0.5656]], "relaxed_in": "r²SCAN+rVV10", "before_relaxation": {"source": "a calculated one from the Alexandria database", "space_group": "Cm", "cell": {"a": 13.992, "b": 5.132, "c": 14.581, "beta": 106.25}, "sites": [["Ag", "2a", 0, 0, 0], ["Ag", "2a", 0.0006, 0, 0.4175], ["Ag", "2a", 0.0346, 0, 0.7161], ["Ag", "2a", 0.6726, 0, 0.1523], ["Ag", "2a", 0.7077, 0, 0.8709], ["Ag", "2a", 0.7222, 0, 0.4658], ["Br", "2a", 0.1101, 0, 0.1759], ["Br", "2a", 0.1933, 0, 0.5079], ["Br", "2a", 0.5952, 0, 0.6961], ["Br", "2a", 0.8069, 0, 0.0473], ["Br", "2a", 0.8138, 0, 0.3127], ["Br", "2a", 0.9, 0, 0.8239], ["Cl", "2a", 0.1834, 0, 0.8673], ["Cl", "2a", 0.5218, 0, 0.002], ["Cl", "2a", 0.5317, 0, 0.3967], ["Cl", "2a", 0.9021, 0, 0.5631]]}}, "notes_on_the_results": {"notes": ["DFT reaches this structure both by itself and after a learned potential has taken the relaxation's first steps. No distortion of lower symmetry was looked for, except any that an order of spins or orbitals brings, so the crystal may be unstable against one.", "The states at the Fermi level are averaged over about 0.1 eV. Its bands overlap so little that this average may be what gives it most of them, so they and the Sommerfeld coefficient are only rough.", "The crystal's relaxation moved far from the starting structure.", "Through their 3 Br and 3 Cl, Ag1, Ag2 and Ag5 each share edges with 6 Ag, and corners with 4 Ag (Ag–Br/Cl–Ag 132 to 173°). Through their 4 Br and 2 Cl, Ag3, Ag4 and Ag6 each share edges with 6 Ag, and corners with 4 Ag (Ag–Cl/Br–Ag 132 to 174°).", "No lower state came from starting with parallel or opposed spins.", "Any gap is under 0.05 eV, as the valence and conduction bands touch or nearly do. They are at most 0.04 eV apart.", "Its bands, in r²SCAN+rVV10, touch or overlap only slightly, and that functional can close a real gap."]}, "run_times": {"relaxation_and_ground_state": ["The learned potential PET-MAD, first guess at the structure, which DFT may not use (16 atoms): 11 s on 4 vCPUs (AMD EPYC).", "r²SCAN+rVV10 single point, 27 runs: from 6 s (16 atoms, 72 k-points, light settings) to 53 s (16 atoms, 243 k-points) on 16 vCPUs, summing to 8.5 min.", "r²SCAN+rVV10 single point, 2 runs (16 atoms, light settings): 22 s (50 k-points) and 24 s (48 k-points) on 4 vCPUs (Intel Xeon).", "r²SCAN+rVV10 relaxation, 5 runs (16 atoms): from 8 s (24 k-points, 5 steps) to 2.2 min (108 k-points, spin-polarised, 8 steps) on 16 vCPUs, summing to 5.4 min.", "r²SCAN+rVV10 single point with band energies, 3 runs (16 atoms, 120 k-points): from 21 s (bands at 17 k-points) to 43 s (bands at 171 k-points) on 16 vCPUs (Intel Xeon), summing to 1.7 min.", "Together these used 4.2 vCPU-hours."]}}